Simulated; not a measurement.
{"formula": "Sb3O4Cl", "space_group": "P2/c", "property": "Seebeck coefficient against doping and temperature", "of": {"carriers": "holes"}, "method": {"name": "Boltzmann equation at a constant relaxation time, on r²SCAN's bands with spin–orbit coupling", "program": "The DFT code and BoltzTraP2 26.3.1", "known_error": "In our only tests with gaps over 1 eV in r²SCAN, on three oxides and TiCoSb, whose gaps reach 2.2 eV, it fell short of all 14 measured coefficients, typically by a third. Our checks add no k-points between the lines that a note describes, so a value can occasionally be off by several times what they show, above all where many bands cross near an edge, as in a supercell."}, "notes": ["Each mass is that of one parabolic band with as many holes and the same conductivity or Seebeck coefficient.", "The values without an axis are for grains of all orientations side by side. In so low a symmetry the axes are the conductivity's principal ones, which are found anew at each doping and temperature.", "While one sign of carrier conducts, the coefficient depends on how the relaxation time changes with energy, and not on its length. The second set of values has scattering in proportion to the density of states, which in doped crystals missed measurements by more, nearly always falling short, and sometimes had the wrong sign.", "Doping only moves the Fermi level in the static crystal's bands, which is crude at 10²¹ per cm³. Phonon drag and polarons are left out, and whether the crystal can be so doped or so heated isn't calculated.", "The remaining notes are on the crystal's structure and ground state.", "The gap in r²SCAN is typically 20 to 30% too narrow, by our tests."], "caution": "Some of these results are doubtful; see the notes after them.", "structure": {"cell": {"a": 9.817, "b": 5.32, "c": 5.643, "beta": 95.22}, "sites": [["Sb", "2e", 0, 0.1796, 0.25], ["Sb", "4g", 0.2931, 0.2939, 0.6995], ["O", "4g", 0.1162, 0.0847, 0.6032], ["O", "4g", 0.2099, 0.4736, 0.9544], ["Cl", "2f", 0.5, 0.2979, 0.25]], "relaxed_in": "r²SCAN", "starting_structure": "a calculated one from the Materials Project"}, "values": {"net_doping_per_cm3": [1e+18, 1e+19, 1e+20, 1e+21], "seebeck_coefficient_microvolt_per_K": {"300 K": [700, 502, 304, 112], "600 K": [761, 563, 364, 167], "900 K": [791, 593, 394, 195]}, "seebeck_coefficient_with_scattering_by_density_of_states_microvolt_per_K": {"300 K": [678, 480, 285, 102], "600 K": [743, 544, 346, 149], "900 K": [773, 574, 376, 176]}, "seebeck_coefficient_by_axis_microvolt_per_K": {"best conducting": {"300 K": [714, 516, 316, 116], "600 K": [767, 569, 370, 170], "900 K": [794, 596, 397, 197]}, "second": {"300 K": [687, 489, 291, 107], "600 K": [756, 558, 360, 166], "900 K": [790, 591, 393, 195]}, "third": {"300 K": [695, 497, 301, 113], "600 K": [758, 560, 361, 164], "900 K": [787, 589, 390, 191]}}, "conductivity_over_relaxation_time_1e18_per_ohm_m_s": {"300 K": [0.0084, 0.084, 0.84, 8.6], "600 K": [0.0084, 0.084, 0.84, 8.3], "900 K": [0.0078, 0.078, 0.78, 7.6]}, "conductivity_over_relaxation_time_by_axis_1e18_per_ohm_m_s": {"best conducting": {"300 K": [0.01, 0.1, 1.1, 12], "600 K": [0.011, 0.11, 1.1, 11], "900 K": [0.011, 0.11, 1.1, 11]}, "second": {"300 K": [0.0098, 0.098, 0.98, 9.1], "600 K": [0.0091, 0.091, 0.91, 8.8], "900 K": [0.0084, 0.084, 0.84, 8.1]}, "third": {"300 K": [0.0049, 0.049, 0.49, 4.9], "600 K": [0.0048, 0.048, 0.47, 4.6], "900 K": [0.0044, 0.044, 0.44, 4.2]}}, "fermi_level_below_the_valence_band_top_eV": {"300 K": [-0.15, -0.09, -0.02, 0.07], "600 K": [-0.34, -0.22, -0.1, 0.05], "900 K": [-0.55, -0.37, -0.19, 0.01]}, "conductivity_mass_in_electron_masses": {"300 K": [3.4, 3.4, 3.3, 3.3], "600 K": [3.4, 3.4, 3.4, 3.4], "900 K": [3.6, 3.6, 3.6, 3.7]}, "seebeck_mass_in_electron_masses": {"300 K": [5.0, 4.9, 4.9, 4.2], "600 K": [4.0, 4.0, 3.9, 3.6], "900 K": [3.3, 3.3, 3.3, 3.1]}, "highest_power_factor_over_relaxation_time_1e10_W_per_m_K2_s": {"300 K": 12, "600 K": 23, "900 K": 29}, "doping_at_that_power_factor_per_cm3": {"300 K": 5e+20, "600 K": 1e+21, "900 K": 1e+21}, "seebeck_coefficient_at_that_power_factor_microvolt_per_K": {"300 K": 164, "600 K": 171, "900 K": 195}, "gap_of_these_bands_eV": 3.18}, "ground_state": {"method": "r²SCAN", "program": "dft", "energy_above_hull_meV_per_atom": 4, "magnetic_order": "none"}, "notes_on_the_results": {"notes": ["The bands have a gap of 3.18 eV, against a gap of 3.22 eV without spin–orbit coupling.", "Within 0.3 eV of their top, the valence bands have maxima at the zone-boundary point k = (0.5, 0.5, 0) (one valley) and at the zone-boundary point k = (0.5, 0, 0) (one valley, 0.25 eV lower). Here k is in the reciprocal axes of the conventional cell. Valleys with a barrier of under 15 meV between them count as one. Where two bands cross, the interpolation can make the crossing look like a valley.", "The sums count the calculated bands' states within 1.2 eV of the band edges, with BoltzTraP2's limit on the Fermi function's argument (fd._FD_XMAX) set to 60. For the second set, our script finds the mean squared velocity at each energy in bins of 0.005 meV, on up to eight randomly shifted k-meshes.", "BoltzTraP2 interpolated the bands from 627 k-points that symmetry leaves distinct, and misses further points near the edges by about 1 meV. The crystal's lattice planes lie up to 9.8 Å apart, so each k-point near a band edge was put on a line of 12 across the zone, at right angles to those planes. As a check, the sums were repeated with lines of half as many, and with a Fourier series that is smoother from one line to the next, each time with other random shifts. That changes the given tables of Seebeck coefficients and conductivities by 1% or less, with a coefficient's size taken as at least 86 μV/K and at most 500.", "The highest power factor is sought among the dopings of 10¹⁷ to 10²¹ per cm³ that give the coefficient the carriers' own sign, and leave the Fermi level within 0.5 eV of the gap. At 900 K it is still rising at one of those limits."]}, "run_times": {"this_property": ["r²SCAN+SOC single point with band energies, 3 runs (16 atoms, 36 k-points): from 11 s (bands at 5 k-points) to 81 s (bands at 228 k-points) on 16 vCPUs (AMD EPYC), summing to 1.9 min.", "r²SCAN+SOC single point with band energies, 2 runs (16 atoms, 36 k-points, bands at 196 k-points): 1.9 to 5.5 min each on 16 vCPUs (Intel Xeon).", "BoltzTraP2, band interpolation and Boltzmann transport, 3 runs (16 atoms, 12 bands): from 13 s (333 irreducible k-points) to 17 s (627 irreducible k-points) on 4 vCPUs (AMD EPYC), summing to 44 s.", "BoltzTraP2, band interpolation and search for valleys (16 atoms, 12 bands, 241 irreducible k-points): 3 s on 4 vCPUs (AMD EPYC).", "Together these used 2.5 vCPU-hours."]}}